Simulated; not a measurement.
{"formula": "Bi2CdS4", "space_group": "C2/m", "property": "relaxed structure and ground state", "method": {"name": "PBE+D3", "program": "dft", "in_general": "The crystal is relaxed with density functional theory in a plane-wave PAW code, using PBE+D3, with spin. That is PBE, a GGA functional, with the D3(BJ) correction for dispersion forces. DFT starts from a learned potential's guess (PET-MAD or PET-OMat) where that lies near the starting structure, and from the starting structure too where the guess goes far. A few collinear magnetic orders are tried wherever a moment survives, and the relaxation keeps the starting symmetry unless such an order lowers it. All this is at 0 K, for perfectly ordered crystals, without zero-point energy, spin–orbit coupling or a Hubbard U.", "caveats": ["Spin–orbit coupling, which is left out, may narrow or close this gap. In our tests on 266 insulators with bismuth, pooled over methods from PBE and r²SCAN to hybrids and G₀W₀, it took 0.45 eV off the gap in the median, and up to 1.7."]}, "structure": {"cell": {"a": 13.021, "b": 3.973, "c": 14.512, "beta": 116.73}, "sites": [["Bi", "4i", 0.2131, 0, 0.3671], ["Bi", "4i", 0.3468, 0, 0.1447], ["Cd", "2a", 0, 0, 0], ["Cd", "2c", 0, 0, 0.5], ["S", "4i", 0.0058, 0, 0.1772], ["S", "4i", 0.1757, 0, 0.6844], ["S", "4i", 0.3334, 0, 0.956], ["S", "4i", 0.3953, 0, 0.561]], "relaxed_in": "PBE+D3", "starting_structure": "a calculated one from the Open Quantum Materials Database", "before_relaxation": {"space_group": "C2/m", "cell": {"a": 13.383, "b": 4.022, "c": 14.665, "beta": 116.51}, "sites": [["Bi", "4i", 0.2178, 0, 0.3686], ["Bi", "4i", 0.3482, 0, 0.1395], ["Cd", "2a", 0, 0, 0], ["Cd", "2c", 0, 0, 0.5], ["S", "4i", 0.0026, 0, 0.1753], ["S", "4i", 0.1722, 0, 0.6798], ["S", "4i", 0.332, 0, 0.9537], ["S", "4i", 0.389, 0, 0.5576]]}}, "values": {"volume_Å3_per_atom": 23.95, "density_g_per_cm3": 6.52, "formation_energy_eV_per_atom": -0.494, "band_gap_eV": 1.28, "least_direct_gap_eV": 1.4, "magnetic_order": "none"}, "notes_on_the_results": {"notes": ["Relaxed Bi₂CdS₄: space group C2/m, 14 atoms in the primitive cell, 23.95 Å³ per atom, 6.52 g/cm³", "Neighbours: Bi1 has 6 S (3 at 2.75, 1 at 2.86 and 2 at 2.89 Å) [BiS₆ octahedron, angles 87 to 97°]. Bi2 has 7 S (5 at 2.66 to 2.92 and 2 at 3.29 Å). Cd1 and Cd2 have 6 S at 2.54 to 2.80 Å [CdS₆ octahedron, uneven bonds, angles 84 to 96°]. S1 has 1 Cd at 2.54 Å and 3 Bi (2 at 2.75 and 1 at 2.86 Å). S2 has 1 Cd at 2.62 Å and 4 Bi (2 at 2.75 and 2 at 3.29 Å). S3 and S4 have 3 Bi at 2.66 to 2.92 Å and 2 Cd at 2.77 to 2.80 Å. The shortest Bi–Cd distance is 3.89 Å, Bi–Bi 3.97 Å and Cd–Cd 3.97 Å.", "Formation energy: −0.494 eV per atom, from rhombohedral Bi (space group R-3m), hcp Cd (space group P6_3/mmc) and orthorhombic S₈ (space group Fddd).", "Magnetism: no moments survive from a start with parallel spins.", "Band gap (PBE+D3): 1.28 eV, indirect, from a point near k = (0, 0.33, 0) to a point near k = (0.67, 0, 0.04). The least direct gap is 1.40 eV, at a point near k = (0.7, 0, −0.05). Spin–orbit coupling, which is left out, may narrow or close this gap. In our tests on 266 insulators with bismuth, pooled over methods from PBE and r²SCAN to hybrids and G₀W₀, it took 0.45 eV off the gap in the median, and up to 1.7. Here k is in the reciprocal axes of the conventional cell."]}, "run_times": {"this_calculation": ["The learned potential PET-MAD, first guess at the structure, which DFT may not use (14 atoms): 14 s on 4 vCPUs (AMD EPYC).", "PBE+D3 single point, 2 runs (14 atoms): 16 s (36 k-points, spin-polarised) and 22 s (144 k-points) on 4 vCPUs (Intel Xeon).", "PBE+D3 relaxation (14 atoms, 36 k-points, 7 steps): 22 s on 4 vCPUs (Intel Xeon).", "PBE+D3 single point with band energies (14 atoms, 36 k-points, bands at 100 k-points): 16 s on 16 vCPUs (Intel Xeon).", "PBE+D3 single point with band energies, 2 runs (14 atoms, 36 k-points): 7 s (bands at 25 k-points) and 14 s (bands at 73 k-points) on 4 vCPUs (AMD EPYC).", "s-dftd3, D3 dispersion energies at several volumes (14 atoms): 1 s on 4 vCPUs (AMD EPYC).", "Together these used 11 vCPU-minutes."]}}